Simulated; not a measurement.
{"series": "On CoCl₂(10-14), one Co atom takes one acac after another", "what_changes": "their number", "about": "These values are gathered from the members' own records, and the series may have further members that aren't given here. A pair of members is compared in the methods that have both. The methods disagree on it if two put it in opposite orders, each by more than any stated margin, and it's otherwise too close to tell if one is within that margin. Signs are counted likewise. A percentage is null where the mean size is within the margin. Agreement between methods doesn't show that they're right.", "quantities": [{"quantity": "the energy to take up the last ligand from its acid, in eV", "methods_and_checks": ["A model of a step in thermal atomic layer etching. Materials and reagents are varied systematically, so this pair needn't be a known or workable etch. Each value is the energy of its equation's right side less the left, so a large positive one is a very unfavourable step. What isn't in square brackets is a gas. Each gas is the one written molecule, though some would condense or form dimers, as those of Al and Ga do strongly. Plane-wave PAW DFT, with no zero-point terms. Learned potentials proposed the structures, r²SCAN+rVV10 converged them, and any other method is a single point on those. RPBE has no dispersion term, so can put a state that dispersion binds, as it does a large adsorbed molecule, far too high. This sort missed our check against the temperatures at which chlorosilanes and TiCl₄ begin to etch fluoride powders, which tests only an order. Over 17 cases, the energy of an atom's whole removal from one flat face in r²SCAN+rVV10 put 28 of 38 like pairs (74%) in the measured order, where the mark was 75% and chance gives 50%. Those cases rest on seven slabs, and no other ligand or sort of surface was tested. With two or more ligands on the atom, one search alone can miss a far lower form. "], "members": [{"member": "1", "note": "[surface] + Hacac → [Co with 1 acac] + HCl. acac is acetylacetonate. HSE06-D3(BJ) is less sure here.", "r²SCAN+rVV10": 0.2, "HSE06-D3(BJ)": 0.31, "rev-vdW-DF2": 0.27, "RPBE": 0.84}, {"member": "2", "note": "[Co with 1 acac] + Hacac → [Co with 2 acac] + HCl. acac is acetylacetonate. HSE06-D3(BJ), RPBE and rev-vdW-DF2 are less sure here.", "r²SCAN+rVV10": 0.17, "HSE06-D3(BJ)": 0.35, "rev-vdW-DF2": 0.2, "RPBE": 1.17}], "agreement": {"margin": 0.03, "all methods but RPBE": {"on_each_member's_sign": {"agree": 2, "disagree": 0}, "on_each_pair's_order": {"agree": 0, "disagree": 1}}, "all methods": {"on_each_member's_sign": {"agree": 2, "disagree": 0}, "on_each_pair's_order": {"agree": 0, "disagree": 1}}, "HSE06-D3(BJ) against r²SCAN+rVV10": {"on_each_member's_sign": {"agree": 2, "disagree": 0}, "on_each_pair's_order": {"agree": 0, "disagree": 0, "too_close_to_tell": 1}, "mean_difference": 0.145, "mean_absolute_difference_as_percent_of_the_mean_size": 78.4, "mean_absolute_difference_in_changes_between_members_as_percent_of_their_mean_size": null}, "rev-vdW-DF2 against r²SCAN+rVV10": {"on_each_member's_sign": {"agree": 2, "disagree": 0}, "on_each_pair's_order": {"agree": 0, "disagree": 0, "too_close_to_tell": 1}, "mean_difference": 0.05, "mean_absolute_difference_as_percent_of_the_mean_size": 27.0, "mean_absolute_difference_in_changes_between_members_as_percent_of_their_mean_size": null}, "RPBE against r²SCAN+rVV10": {"on_each_member's_sign": {"agree": 2, "disagree": 0}, "on_each_pair's_order": {"agree": 0, "disagree": 0, "too_close_to_tell": 1}, "mean_difference": 0.82, "mean_absolute_difference_as_percent_of_the_mean_size": 443.2, "mean_absolute_difference_in_changes_between_members_as_percent_of_their_mean_size": null}}}, {"quantity": "the energy for the atom to leave with its ligands, in eV", "methods_and_checks": ["A model of a step in thermal atomic layer etching. Materials and reagents are varied systematically, so this pair needn't be a known or workable etch. Each value is the energy of its equation's right side less the left, so a large positive one is a very unfavourable step. What isn't in square brackets is a gas. Each gas is the one written molecule, though some would condense or form dimers, as those of Al and Ga do strongly. Plane-wave PAW DFT, with no zero-point terms. Learned potentials proposed the structures, r²SCAN+rVV10 converged them, and any other method is a single point on those. RPBE has no dispersion term, so can put a state that dispersion binds, as it does a large adsorbed molecule, far too high. This sort missed our check against the temperatures at which chlorosilanes and TiCl₄ begin to etch fluoride powders, which tests only an order. Over 17 cases, the energy of an atom's whole removal from one flat face in r²SCAN+rVV10 put 28 of 38 like pairs (74%) in the measured order, where the mark was 75% and chance gives 50%. Those cases rest on seven slabs, and no other ligand or sort of surface was tested. With two or more ligands on the atom, one search alone can miss a far lower form. "], "members": [{"member": "1", "note": "[Co with 1 acac] → [vacancy] + CoCl(acac). HSE06-D3(BJ) is less sure here.", "r²SCAN+rVV10": 2.25, "HSE06-D3(BJ)": 2.4, "rev-vdW-DF2": 1.54, "RPBE": -0.12}, {"member": "2", "note": "[Co with 2 acac] → [vacancy] + Co(acac)₂. In r²SCAN+rVV10 another spin of Co(acac)₂ lies within 0.3 eV, which the other methods didn't calculate and may prefer. HSE06-D3(BJ), RPBE and rev-vdW-DF2 are less sure here.", "r²SCAN+rVV10": 1.9, "HSE06-D3(BJ)": 1.91, "rev-vdW-DF2": 1.3, "RPBE": -1.2}], "agreement": {"margin": 0.03, "all methods but RPBE": {"on_each_member's_sign": {"agree": 2, "disagree": 0}, "on_each_pair's_order": {"agree": 1, "disagree": 0}}, "all methods": {"on_each_member's_sign": {"agree": 0, "disagree": 2}, "on_each_pair's_order": {"agree": 1, "disagree": 0}}, "HSE06-D3(BJ) against r²SCAN+rVV10": {"on_each_member's_sign": {"agree": 2, "disagree": 0}, "on_each_pair's_order": {"agree": 1, "disagree": 0}, "mean_difference": 0.08, "mean_absolute_difference_as_percent_of_the_mean_size": 3.9, "mean_absolute_difference_in_changes_between_members_as_percent_of_their_mean_size": 40.0}, "rev-vdW-DF2 against r²SCAN+rVV10": {"on_each_member's_sign": {"agree": 2, "disagree": 0}, "on_each_pair's_order": {"agree": 1, "disagree": 0}, "mean_difference": -0.655, "mean_absolute_difference_as_percent_of_the_mean_size": 31.6, "mean_absolute_difference_in_changes_between_members_as_percent_of_their_mean_size": 31.4}, "RPBE against r²SCAN+rVV10": {"on_each_member's_sign": {"agree": 0, "disagree": 2}, "on_each_pair's_order": {"agree": 1, "disagree": 0}, "mean_difference": -2.73, "mean_absolute_difference_as_percent_of_the_mean_size": 131.8, "mean_absolute_difference_in_changes_between_members_as_percent_of_their_mean_size": 208.6}}}, {"quantity": "the energy of the whole removal from this site, in eV", "methods_and_checks": ["A model of a step in thermal atomic layer etching. Materials and reagents are varied systematically, so this pair needn't be a known or workable etch. Each value is the energy of its equation's right side less the left, so a large positive one is a very unfavourable step. What isn't in square brackets is a gas. Each gas is the one written molecule, though some would condense or form dimers, as those of Al and Ga do strongly. Plane-wave PAW DFT, with no zero-point terms. Learned potentials proposed the structures, r²SCAN+rVV10 converged them, and any other method is a single point on those. RPBE has no dispersion term, so can put a state that dispersion binds, as it does a large adsorbed molecule, far too high. This sort missed our check against the temperatures at which chlorosilanes and TiCl₄ begin to etch fluoride powders, which tests only an order. Over 17 cases, the energy of an atom's whole removal from one flat face in r²SCAN+rVV10 put 28 of 38 like pairs (74%) in the measured order, where the mark was 75% and chance gives 50%. Those cases rest on seven slabs, and no other ligand or sort of surface was tested. With two or more ligands on the atom, one search alone can miss a far lower form. "], "members": [{"member": "1", "note": "[surface] + Hacac → [vacancy] + CoCl(acac) + HCl. HSE06-D3(BJ) is less sure here.", "r²SCAN+rVV10": 2.45, "HSE06-D3(BJ)": 2.72, "rev-vdW-DF2": 1.81, "RPBE": 0.73, "ωB97M-V": 2.76}, {"member": "2", "note": "[surface] + 2 Hacac → [vacancy] + Co(acac)₂ + 2 HCl. In r²SCAN+rVV10 another spin of Co(acac)₂ lies within 0.3 eV, which the other methods didn't calculate and may prefer. HSE06-D3(BJ), RPBE and rev-vdW-DF2 are less sure here.", "r²SCAN+rVV10": 2.27, "HSE06-D3(BJ)": 2.57, "rev-vdW-DF2": 1.77, "RPBE": 0.81, "ωB97M-V": 2.56}], "agreement": {"margin": 0.03, "all methods but RPBE": {"on_each_member's_sign": {"agree": 2, "disagree": 0}, "on_each_pair's_order": {"agree": 1, "disagree": 0}}, "all methods": {"on_each_member's_sign": {"agree": 2, "disagree": 0}, "on_each_pair's_order": {"agree": 0, "disagree": 1}}, "HSE06-D3(BJ) against r²SCAN+rVV10": {"on_each_member's_sign": {"agree": 2, "disagree": 0}, "on_each_pair's_order": {"agree": 1, "disagree": 0}, "mean_difference": 0.285, "mean_absolute_difference_as_percent_of_the_mean_size": 12.1, "mean_absolute_difference_in_changes_between_members_as_percent_of_their_mean_size": 16.7}, "rev-vdW-DF2 against r²SCAN+rVV10": {"on_each_member's_sign": {"agree": 2, "disagree": 0}, "on_each_pair's_order": {"agree": 1, "disagree": 0}, "mean_difference": -0.57, "mean_absolute_difference_as_percent_of_the_mean_size": 24.2, "mean_absolute_difference_in_changes_between_members_as_percent_of_their_mean_size": 77.8}, "ωB97M-V against r²SCAN+rVV10": {"on_each_member's_sign": {"agree": 2, "disagree": 0}, "on_each_pair's_order": {"agree": 1, "disagree": 0}, "mean_difference": 0.3, "mean_absolute_difference_as_percent_of_the_mean_size": 12.7, "mean_absolute_difference_in_changes_between_members_as_percent_of_their_mean_size": 11.1}, "RPBE against r²SCAN+rVV10": {"on_each_member's_sign": {"agree": 2, "disagree": 0}, "on_each_pair's_order": {"agree": 0, "disagree": 1}, "mean_difference": -1.59, "mean_absolute_difference_as_percent_of_the_mean_size": 67.4, "mean_absolute_difference_in_changes_between_members_as_percent_of_their_mean_size": 144.4}}}, {"quantity": "the energy of the whole removal from the bulk crystal, in eV", "methods_and_checks": ["A model of a step in thermal atomic layer etching. Materials and reagents are varied systematically, so this pair needn't be a known or workable etch. Each value is the energy of its equation's right side less the left, so a large positive one is a very unfavourable step. What isn't in square brackets is a gas. Each gas is the one written molecule, though some would condense or form dimers, as those of Al and Ga do strongly. Plane-wave PAW DFT, with no zero-point terms. Learned potentials proposed the structures, r²SCAN+rVV10 converged them, and any other method is a single point on those. RPBE has no dispersion term, so can put a state that dispersion binds, as it does a large adsorbed molecule, far too high. This sort missed our check against the temperatures at which chlorosilanes and TiCl₄ begin to etch fluoride powders, which tests only an order. Over 17 cases, the energy of an atom's whole removal from one flat face in r²SCAN+rVV10 put 28 of 38 like pairs (74%) in the measured order, where the mark was 75% and chance gives 50%. Those cases rest on seven slabs, and no other ligand or sort of surface was tested. With two or more ligands on the atom, one search alone can miss a far lower form. "], "members": [{"member": "1", "note": "[Co's share of the crystal] + Hacac → CoCl(acac) + HCl.", "r²SCAN+rVV10": 1.91, "HSE06-D3(BJ)": 2.04, "rev-vdW-DF2": 1.58, "RPBE": 0.62, "ωB97M-V": 2.03}, {"member": "2", "note": "[Co's share of the crystal] + 2 Hacac → Co(acac)₂ + 2 HCl. In r²SCAN+rVV10 another spin of Co(acac)₂ lies within 0.3 eV, which the other methods didn't calculate and may prefer.", "r²SCAN+rVV10": 1.73, "HSE06-D3(BJ)": 1.9, "rev-vdW-DF2": 1.54, "RPBE": 0.7, "ωB97M-V": 1.83}], "agreement": {"margin": 0.03, "all methods but RPBE": {"on_each_member's_sign": {"agree": 2, "disagree": 0}, "on_each_pair's_order": {"agree": 1, "disagree": 0}}, "all methods": {"on_each_member's_sign": {"agree": 2, "disagree": 0}, "on_each_pair's_order": {"agree": 0, "disagree": 1}}, "HSE06-D3(BJ) against r²SCAN+rVV10": {"on_each_member's_sign": {"agree": 2, "disagree": 0}, "on_each_pair's_order": {"agree": 1, "disagree": 0}, "mean_difference": 0.15, "mean_absolute_difference_as_percent_of_the_mean_size": 8.2, "mean_absolute_difference_in_changes_between_members_as_percent_of_their_mean_size": 22.2}, "rev-vdW-DF2 against r²SCAN+rVV10": {"on_each_member's_sign": {"agree": 2, "disagree": 0}, "on_each_pair's_order": {"agree": 1, "disagree": 0}, "mean_difference": -0.26, "mean_absolute_difference_as_percent_of_the_mean_size": 14.3, "mean_absolute_difference_in_changes_between_members_as_percent_of_their_mean_size": 77.8}, "ωB97M-V against r²SCAN+rVV10": {"on_each_member's_sign": {"agree": 2, "disagree": 0}, "on_each_pair's_order": {"agree": 1, "disagree": 0}, "mean_difference": 0.11, "mean_absolute_difference_as_percent_of_the_mean_size": 6.0, "mean_absolute_difference_in_changes_between_members_as_percent_of_their_mean_size": 11.1}, "RPBE against r²SCAN+rVV10": {"on_each_member's_sign": {"agree": 2, "disagree": 0}, "on_each_pair's_order": {"agree": 0, "disagree": 1}, "mean_difference": -1.16, "mean_absolute_difference_as_percent_of_the_mean_size": 63.7, "mean_absolute_difference_in_changes_between_members_as_percent_of_their_mean_size": 144.4}}}]}